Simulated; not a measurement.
{"formula": "Co4PdSe8", "space_group": "F-43m", "property": "electric field gradients and quadrupole couplings", "method": {"name": "r²SCAN", "program": "dft", "known_error": "In our tests on 74 crystals, 83 quadrupole couplings of various elements lay typically 10% from the measured ones, and within 25% four times in five, though small ones can be far off."}, "notes": ["The gradients are for atoms at rest. Vzz is the tensor's principal value of largest size. A coupling is the size of eQVzz/h, for the isotope's tabulated quadrupole moment Q (Stone, IAEA, INDC(NDS)-0833, 2021). A site's number counts its element's sites in the structure's order."], "caution": "Some of these results are doubtful; see the notes after them.", "values": {"sites": {"Co": {"Vzz_1e21_V_per_m2": -0.57, "asymmetry": 0.0, "Vzz_axis": "along ⟨111⟩", "isotope": "59Co", "quadrupole_coupling_size_MHz": 5.74, "highest_NQR_line_MHz": 1.23}, "Pd": {"Vzz_1e21_V_per_m2": 0.0}, "Se1": {"Vzz_1e21_V_per_m2": 8.18, "asymmetry": 0.0}, "Se2": {"Vzz_1e21_V_per_m2": -2.04, "asymmetry": 0.0}}}, "structure": {"cell": {"a": 9.973}, "sites": [["Co", "16e", 0.3785, 0.3785, 0.3785], ["Pd", "4a", 0, 0, 0], ["Se", "16e", 0.1394, 0.1394, 0.1394], ["Se", "16e", 0.6132, 0.6132, 0.6132]], "relaxed_in": "r²SCAN", "starting_structure": "a calculated one from the Alexandria database"}, "ground_state": {"method": "r²SCAN", "program": "dft", "energy_above_hull_meV_per_atom": 32, "magnetic_order": "none"}, "notes_on_the_results": {"notes": ["Among the atoms of Co, Vzz lies along 4 different directions.", "By Löwdin's projections, Co's d orbitals hold 7.84 electrons, and dxy + dx²−y² − (dxz + dyz)/2 − dz² is +0.02, with z along the axis of Vzz. These counts move charge from anions to cations, so they compare only between sites with like neighbours, and to about 0.03 electron. A positive imbalance makes Vzz more positive, but uneven p orbitals, which aren't counted, often outweigh it.", "At Se1 and Se2, a coarser mesh of k-points may change the gradient by up to a quarter, or by 0.04 × 10²¹ V/m² where it is small."]}, "run_times": {"this_property": ["r²SCAN single point with electric field gradients, 2 runs (13 atoms): 25 s (7×7×7 k-mesh) and 37 s (9×9×9 k-mesh) on 4 vCPUs.", "r²SCAN single point (13 atoms, 7×7×7 k-mesh): 36 s on 4 vCPUs (AMD EPYC).", "Together these used 6.5 vCPU-minutes."]}}